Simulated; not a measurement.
{"formula": "VSb3(PO4)6", "space_group": "P1", "property": "surface energy and band edges", "of": {"face": "(1 0 0)", "terminations": ["2 O, with PO at 0.24 Å beneath it as cut", "O, with O at 0.14 Å and Sb at 0.25 Å beneath it as cut"]}, "method": {"name": "r²SCAN+U (U = 1 eV on V) on a slab", "program": "dft"}, "notes": ["The cut breaks 7.7 Sb–O (1.96 Å) and 1.5 P–O (1.48 Å) bonds per nm², for the two new faces together.", "The slab's two sides differ, so its energy and stress are their means, and any pair of numbers is in the order of the terminations.", "In the slab, the orbitals that have a U started from the crystal's own filling. The free atoms were slightly shaken. The outer ions' other fillings weren't searched, and one may lie lower.", "The slab is bare and stoichiometric. A learned potential (PET-OMat) chose its cut and starting positions, from which r²SCAN+U relaxed it, with its middle held.", "The values leave out spin–orbit coupling.", "The remaining notes are on the crystal's structure and ground state.", "In our tests on oxides, the gap in r²SCAN with a U missed measured ones by 0.5 eV on average, and was about as often too wide as too narrow.", "r²SCAN+U can choose the wrong magnetic order, or give one to a crystal that really has none.", "With a U, an order of the d orbitals can distort a crystal far more than it really does."], "caution": "Some of these results are doubtful; see the notes after them.", "structure": {"cell": {"a": 8.294, "b": 8.297, "c": 8.869, "alpha": 117.85, "beta": 90.01, "gamma": 119.97}, "sites": [["V", "1a", 0, 0, 0], ["Sb", "1a", 0.207, 0.4169, 0.6265], ["Sb", "1a", 0.5064, 0.0146, 0.5234], ["Sb", "1a", 0.7136, 0.4292, 0.1452], ["P", "1a", 0.1026, 0.5003, 0.3243], ["P", "1a", 0.3151, 0.2146, 0.8228], ["P", "1a", 0.3944, 0.2181, 0.3231], ["P", "1a", 0.6065, 0.9228, 0.8233], ["P", "1a", 0.8215, 0.9262, 0.3225], ["P", "1a", 0.8972, 0.5049, 0.8224], ["O", "1a", 0.0174, 0.0939, 0.4777], ["O", "1a", 0.033, 0.4225, 0.7749], ["O", "1a", 0.0559, 0.3007, 0.1537], ["O", "1a", 0.0747, 0.4617, 0.4807], ["O", "1a", 0.1182, 0.1014, 0.8429], ["O", "1a", 0.2429, 0.0915, 0.15], ["O", "1a", 0.3156, 0.6946, 0.3733], ["O", "1a", 0.3365, 0.0354, 0.6746], ["O", "1a", 0.3484, 0.3841, 0.7747], ["O", "1a", 0.3763, 0.0557, 0.3737], ["O", "1a", 0.3811, 0.4014, 0.4774], ["O", "1a", 0.3889, 0.7389, 0.7761], ["O", "1a", 0.4806, 0.3534, 0.9989], ["O", "1a", 0.6022, 0.342, 0.3103], ["O", "1a", 0.6365, 0.9748, 0.6745], ["O", "1a", 0.6433, 0.1258, 0.9992], ["O", "1a", 0.6765, 0.9942, 0.3726], ["O", "1a", 0.6967, 0.3352, 0.6737], ["O", "1a", 0.7372, 0.7055, 0.3097], ["O", "1a", 0.7399, 0.859, 0.8425], ["O", "1a", 0.8481, 0.9055, 0.1501], ["O", "1a", 0.8699, 0.5141, 0.9981], ["O", "1a", 0.9664, 0.5717, 0.3103], ["O", "1a", 0.9825, 0.7221, 0.8435]], "relaxed_in": "r²SCAN+U (U = 1 eV on V)", "starting_structure": "a calculated one from the Alexandria database", "slab": {"atoms": 68, "thickness_A": 13.7, "surface_cell": {"a": 8.3, "b": 8.87, "gamma": 117.9}}}, "values": {"mean_surface_energy_J_per_m2": null, "ionisation_energy_eV": null, "electron_affinity_eV": null}, "ground_state": {"method": "r²SCAN+U", "program": "dft", "energy_above_hull_meV_per_atom": 0, "magnetic_order": "ferromagnetic", "kind_of_order_is_decided_in_this_method": false}, "notes_on_the_results": {"notes": ["Those differ slightly, which adds to the error of any difference between the runs, and can by itself fail a check.", "The slab, or the cell that it's set against, may not have kept the crystal's state of spins and orbitals, since the slab has under a quarter of that cell's gap. So its figures are unreliable, and none is given as a value.", "The remaining notes are on the crystal's structure and ground state.", "The crystal's structure is within 0.1 Å of space group R3.", "The crystal's relaxation began in space group R3 with 34 atoms in the primitive cell, and didn't keep that symmetry.", "The magnetic order is undecided, since the lowest states are too close to rank with confidence. The spins lie 8.3 Å or more apart and hardly couple, so they would be paramagnetic at all but the lowest temperatures."], "on_the_method": {"known_error": "None applies, since it gives no value."}}, "run_times": {"this_property": ["The learned potential PET-OMat, first guess at the structure, which DFT may not use (34 atoms): 19 s on 4 vCPUs (AMD EPYC).", "The learned potential PET-OMat, screening and relaxations of candidate slabs, 6 runs: from 9 s (at most 96 atoms) to 14 min (at most 200 atoms, 12 faces) on 16 vCPUs, summing to 27 min.", "r²SCAN+U single point, 15 runs (spin-polarised): from 18 s (34 atoms, 36 k-points) to 23 min (102 atoms, 49 k-points, cell with vacuum) on 16 vCPUs, summing to 1.8 h.", "r²SCAN+U single point (170 atoms, 35 k-points, spin-polarised, cell with vacuum): 57 min on 32 vCPUs (Intel Xeon).", "r²SCAN+U single point, with its SCF unconverged (102 atoms, 9 k-points, spin-polarised, cell with vacuum): 51 min on 16 vCPUs (Intel Xeon).", "r²SCAN+U single point, with its SCF unconverged (170 atoms, 6 k-points, spin-polarised, cell with vacuum): 57 min on 32 vCPUs (Intel Xeon).", "r²SCAN+U single point, unfinished (102 atoms, 9 k-points, spin-polarised, cell with vacuum): 6.3 h on 32 vCPUs (Intel Xeon).", "r²SCAN+U relaxation in a fixed cell, 5 runs (spin-polarised): from 1.9 min (34 atoms, 36 k-points, 6 steps) to 7.8 min (68 atoms, 25 k-points, cell with vacuum, 2 steps) on 16 vCPUs, summing to 21 min.", "r²SCAN+U single point, out of memory (170 atoms, 6 k-points, spin-polarised, cell with vacuum): 14 s on 32 vCPUs (Intel Xeon).", "r²SCAN+U single point (170 atoms, 6 k-points, spin-polarised, cell with vacuum): 81 min on 32 vCPUs (Intel Xeon).", "r²SCAN+U single point with band energies (34 atoms, 3×3×3 k-mesh, bands at 1 k-point, spin-polarised): 31 s on 16 vCPUs (Intel Xeon).", "HSE06 single point with band energies (34 atoms, 3×3×3 k-mesh, bands at 3 k-points, spin-polarised): 3.1 min on 32 vCPUs (Intel Xeon).", "Together these used 361 vCPU-hours.", "These runs were for 5 cuts of its faces together."]}}